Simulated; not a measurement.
{"formula": "BaZn(BO3)F", "space_group": "P-6", "property": "point defect", "of": {"defect": "Si on B's site"}, "method": {"name": "HSE06 supercell at one k-point, with the atoms held where r²SCAN left them after a search in PBEsol, and corrected for its size", "program": "VASP 6.6.1, with our DFT code for the band gap and the permittivities, and pydefect 0.10.1 for the correction"}, "notes": ["Charges from +1 to −1 were calculated, in a supercell of 56 atoms whose images lie 10.0 Å apart. There, at one mean-value k-point, away from Γ, VASP relaxed eight defect structures with PBEsol, and then, with r²SCAN, the best at each charge that the defect held. A relaxation stops, often at its first step in the second functional, once it is predicted to gain under 4 meV more in the first or 8 meV in the second, and that gain is counted. One that runs out of steps may have up to 50 meV left. The size correction (after Kumagai and Oba) uses a static permittivity of 8.9 to 11.7 by axis.", "Only the nearest neighbours are listed, so longer bonds may be left out.", "The remaining notes are on the crystal's structure and ground state.", "The gap in r²SCAN is typically 20 to 30% too narrow, by our tests."], "caution": "Some of these results are doubtful; see the notes after them.", "values": {"host_band_gap_eV": 5.47, "stable_charges": [1, 0, -1], "transition_levels": [{"charges": "+1/0", "above_valence_band_eV": 3.15, "below_conduction_band_eV": 2.32}, {"charges": "0/-1", "above_valence_band_eV": 3.91, "below_conduction_band_eV": 1.57}]}, "structure": {"cell": {"a": 5.062, "c": 4.294}, "sites": [["Ba", "1a", 0, 0, 0], ["Zn", "1d", "1/3", "2/3", 0.5], ["B", "1f", "2/3", "1/3", 0.5], ["O", "3k", 0.3837, 0.074, 0.5], ["F", "1c", "1/3", "2/3", 0]], "relaxed_in": "r²SCAN", "starting_structure": "a measured one from the Crystallography Open Database"}, "ground_state": {"method": "r²SCAN", "program": "our DFT code", "energy_above_hull_meV_per_atom": 8, "magnetic_order": "none"}, "notes_on_the_results": {"notes": ["VASP then ran HSE06 on three of the defect's structures and on the perfect cell, with the atoms held. Those are the states that were stable in r²SCAN or might become so, and the hybrid hasn't tested any other charge. The valence-band top is the perfect cell's highest level, moved by r²SCAN's step from its k-point to the true top, and the gap of 5.5 eV is HSE06's by our DFT code.", "As the Fermi level rises through the gap, the defect's charge goes from +1 to 0, then −1. (+1/0) lies 3.15 eV above the valence-band top and 2.32 eV below the conduction-band bottom. (0/−1) lies 3.91 eV above the valence-band top and 1.57 eV below the conduction-band bottom.", "Counting from the valence-band top, the study from r²SCAN's energies, in the same gap, has (+1/0) at 3.07 eV; (0/−1) at 3.94 eV.", "At a charge of +1, it has 3 O at 1.55 Å, where B had 3 O at 1.38 Å. At a charge of 0, with one unpaired electron and 40% of the atoms' spin on one Si, it has 3 O at 1.61 Å, where B had 3 O at 1.38 Å, and lies 0.3 Å off the site. At a charge of −1, it has 3 O at 1.67 Å, where B had 3 O at 1.38 Å, and lies 0.5 Å off the site.", "HSE06 often makes so wide a gap too narrow, by a few tenths of an eV or, in the widest, by over 2 eV, so levels may lie further from one edge or both than is given, and one just inside the true gap may be missed."], "on_the_method": {"known_error": "Twenty donors' levels were 0.13 eV from measured ones on average, but the eight deeper than 0.1 eV were 0.3 off and the worst 1.2."}}, "run_times": {"this_property": ["Our DFT code, r²SCAN single point (7 atoms, 150 k-points): 5 s on 4 vCPUs (Intel Xeon 6975P-C).", "Our DFT code, HSE06 single point with band energies (7 atoms, 80 k-points, bands at 3 k-points): 20 s on 16 vCPUs (AMD EPYC).", "Our DFT code, r²SCAN single point with band energies (7 atoms, 252 k-points, bands at 4 k-points): 7 s on 4 vCPUs (AMD EPYC).", "Our DFT code, r²SCAN DFPT Γ-point phonons, permittivity and Born charges with their ground state (7 atoms, 150 k-points, further k-points of its own for the field's response): 10 s on 16 vCPUs (AMD EPYC).", "pydefect, finite-size charge corrections, 9 runs: 2 to 3 s each on 4 vCPUs, summing to 21 s.", "Its runs, timed or not, include those on the perfect crystal, and the semilocal search for the defect's structures."]}}